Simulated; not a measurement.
{"formula": "TlCrI4", "space_group": "C2/c", "property": "magnetic ordering temperature, exchange couplings and magnons", "method": {"name": "r²SCAN+U+rVV10 (U = 1 eV on Cr) fit to collinear orders' energies, with a classical Monte Carlo", "program": "The DFT code and UppASD 6.0.2", "known_error": "On oxides and fluorides with a U it was mostly too low, and came within a quarter of the measured ordering temperature for 7 of 9 in our first test but only 1 of 11 in a second, where it gave 0.1 to 2 times the measured one, and it was far too high for a ferromagnetic iodide."}, "notes": ["The couplings are from the energies of collinear orders, with the relaxed crystal held. 10 runs were made, in cells of up to 24 atoms. The k-meshes have 12 to 24 points.", "The Curie–Weiss temperature is much rougher than an ordering temperature, and can have the wrong sign where couplings compete.", "A coupling's neighbours are the number of such pairs that an atom of its first site has, on average.", "With the same couplings, quantum spins S would have mean-field and Curie–Weiss temperatures (S + 1)/S times as large as these classical ones.", "With a U the couplings and magnons may still be too strong. Classical spins order too low, which can hide that in the temperature.", "The values leave out spin–orbit coupling.", "The remaining notes are on the crystal's structure and ground state.", "In our tests on five chlorides and bromides, the gap in r²SCAN with a U was up to 1.5 eV too narrow.", "r²SCAN+U+rVV10 can choose the wrong magnetic order, or give one to a crystal that really has none."], "caution": "Some of these results are doubtful; see the notes after them.", "values": {"neel_temperature_K": null, "mean_field_temperature_K": 68, "curie_weiss_temperature_K": 68, "model_keeps_the_order": true, "magnon_bandwidth_meV": 24, "mean_spins_with_what_they_induce_μB": {"Cr": 3.0}, "chief_couplings": [{"pair": "Cr–Cr", "distance_Å": 4.06, "neighbours": 2, "J_meV": 8.8}]}, "structure": {"cell": {"a": 10.757, "b": 14.956, "c": 7.068, "beta": 109.41}, "sites": [["Tl", "4e", 0, 0.2261, 0.25], ["Cr", "4e", 0, 0.5665, 0.25], ["I", "8f", 0.1503, 0.436, 0.1527], ["I", "8f", 0.1673, 0.3051, 0.7062]], "relaxed_in": "r²SCAN+U+rVV10 (U = 1 eV on Cr)", "starting_structure": "a calculated one from the Alexandria database"}, "ground_state": {"method": "r²SCAN+U+rVV10", "program": "dft", "energy_above_hull_meV_per_atom": 87, "magnetic_order": "antiferromagnetic"}, "notes_on_the_results": {"notes": ["They are fitted to E = −Σ J e·e over pairs of unit vectors, so a positive J favours parallel spins. There are 3 couplings, out to 7.7 Å, which take in those of longer bonds. Of the couplings, 2 are too small to tell from none, and taken as none. The fit misses the energies by 1.0 meV per spin, where those energies span 19 meV per spin. So large a misfit could hide weak couplings that matter, so the results are rough.", "All of one atom's couplings add up to: Cr +17.6 meV.", "In the model this order is stable against every small turn, so no spiral, canting or other order lies lower.", "In a classical Monte Carlo (UppASD) it orders at 1.8 K, against 68 K in mean field. Its couplings of over a twentieth of the strongest join the spins only into chains. The Monte Carlo's figure then rests on what little holds the order together, and on the shape of the sample that was simulated, so it isn't given as a value. Whether and where the real crystal orders would also depend on quantum fluctuations and on the anisotropy, which is left out.", "The magnons are from linear spin-wave theory without anisotropy, and a softer mode lies below the long waves, so no speed is given for them."]}, "run_times": {"this_property": ["r²SCAN+U+rVV10 single point, 8 runs (24 atoms, 12 k-points, spin-polarised): 8 to 37 s each on 16 vCPUs, summing to 2.8 min.", "r²SCAN+U+rVV10 single point, 2 runs (12 atoms, 24 k-points, spin-polarised): 14 to 18 s each on 4 vCPUs (AMD EPYC).", "UppASD, classical Heisenberg Monte Carlo temperature scan with the model's ground state and spin waves (4 spins and 4 couplings per cell, supercells of some thousands of spins): 30 s on 16 vCPUs (AMD EPYC).", "Together these used 54 vCPU-minutes."]}}